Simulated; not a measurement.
{"formula": "TlMnSbCl6", "space_group": "P312", "property": "orbital make-up of the electronic states", "method": {"name": "r²SCAN+U+rVV10 (U = 1.7 eV on Mn), with Löwdin's projections of the states", "program": "our DFT code", "known_error": "In our tests on eleven compounds of Cr to Ni, VASP's U, which acts on other orbitals than our DFT code's, gave the d states 1 to 9 points more of the valence edge, in one made the lowest empty state another band's, and moved the d states' centre up by up to 0.4 eV and the anion's p down by up to 0.6 in the five where those were compared, while another choice of orbitals often changes a share by 10 to 60% of itself."}, "notes": ["Our DFT code projects the states on free atoms' orbitals, made orthogonal by Löwdin's method, and our own script averages over energy, so counts and shares are approximate.", "A shell's centre is the mean energy of the middle 80% of its filled states, over all its element's atoms, and its marks are the means around their 10% and 90% points. Its count includes its share of the bonds, so a formally empty shell has one too.", "Energies are from the valence-band top, and states are counted down to −12 eV, or −17 for Tl 6s, Tl 6p, Sb 5s, Sb 5p and Cl 3p. A shell may have gaps between its marks, so its centre is a mean and needn't be a level. Weight in a distant band can pull a mark far out, and the centre too.", "The U lowers the filled states of the shell that it acts on and raises the empty ones, so these figures depend on its size.", "The shares of the highest filled and the lowest empty state are means over any states that are degenerate with them. Those within 0.3 eV can differ, since a flatter band nearby can outweigh that state.", "The rest of the states lies in shells that aren't named, such as most elements' outer s, or in no orbital, as between the atoms. Most metals' empty p shells aren't projected on, so their neighbours' counts and shares take in part of that weight.", "These states are calculated without spin–orbit coupling, which would split Sb 5p and Tl 6p.", "The remaining notes are on the crystal's structure and ground state.", "In our tests on five chlorides and bromides, the gap in r²SCAN with a U was up to 1.5 eV too narrow.", "With spin–orbit coupling a gap in r²SCAN+U+rVV10 is usually too narrow, so it needn't be nearer the real one than the gap without.", "r²SCAN+U+rVV10 can choose the wrong magnetic order, or give one to a crystal that really has none."], "values": {"filled_shells": {"Tl 6s": {"electrons_per_atom": 2.0, "centre_eV": -3.26, "lower_mark_eV": -5.0, "upper_mark_eV": -0.7}, "Tl 6p": {"electrons_per_atom": 0.7, "centre_eV": null, "lower_mark_eV": null, "upper_mark_eV": -1.6}, "Mn 3d": {"electrons_per_atom": 5.2, "centre_eV": -3.03, "lower_mark_eV": -4.4, "upper_mark_eV": -0.9}, "Sb 5s": {"electrons_per_atom": 2.0, "centre_eV": -7.19, "lower_mark_eV": -11.9, "upper_mark_eV": -0.3}, "Sb 5p": {"electrons_per_atom": 1.9, "centre_eV": null, "lower_mark_eV": null, "upper_mark_eV": -3.0}, "Cl 3p": {"electrons_per_atom": 5.5, "centre_eV": -2.63, "lower_mark_eV": -4.5, "upper_mark_eV": -1.1}}, "shares_within_0.3_eV_of_the_valence_band_top_percent": {"Cl 3p": 70, "Sb 5s": 19, "Tl 6s": 5, "Mn 3d": 4, "Tl 6p": 1, "the rest": 1}, "shares_within_0.3_eV_of_the_conduction_band_bottom_percent": {"Sb 5p": 55, "Cl 3p": 19, "Tl 6p": 14, "Mn 3d": 1, "the rest": 11}, "shares_of_the_highest_filled_state_percent": {"Cl 3p": 66, "Sb 5s": 18, "Tl 6s": 13, "Mn 3d": 2, "the rest": 1}, "shares_of_the_lowest_empty_state_percent": {"Sb 5p": 53, "Tl 6p": 18, "Cl 3p": 16, "the rest": 12}}, "structure": {"cell": {"a": 6.774, "c": 6.724}, "sites": [["Tl", "1a", 0, 0, 0], ["Mn", "1d", "1/3", "2/3", 0.5], ["Sb", "1f", "2/3", "1/3", 0.5], ["Cl", "6l", 0.0131, 0.3805, 0.7218]], "relaxed_in": "r²SCAN+U+rVV10 (U = 1.7 eV on Mn)", "starting_structure": "a calculated one from the Alexandria database"}, "ground_state": {"method": "r²SCAN+U+rVV10", "program": "our DFT code", "energy_above_hull_meV_per_atom": 52, "magnetic_order": "antiferromagnetic"}, "notes_on_the_results": {"notes": ["Part of Tl 6p lies far down, among the s bands, which pull its lower mark down to −15.1 eV, and can pull its centre too, which comes out at −5.74 eV, so neither is given as a value.", "Part of Sb 5p lies far down, among the s bands, which pull its lower mark down to −14.9 eV, and can pull its centre too, which comes out at −5.43 eV, so neither is given as a value."]}, "run_times": {"this_property": ["Our DFT code, r²SCAN+U+rVV10 single point with density of states (18 atoms, 5×5×5 k-mesh, 10×10×10 k-mesh for the density of states, spin-polarised): 5.3 min on 16 vCPUs (Intel Xeon)."]}}